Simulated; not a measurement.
{"formula": "CsRb3Np2S6", "space_group": "C2/m", "property": "refractive index and optical absorption", "method": {"name": "r²SCAN+rVV10 by independent particles, moved to HSE06's gap, without excitons, local fields, phonons or spin–orbit coupling", "program": "dft", "known_error": "We have no test on magnets, and in our tests on 54 other crystals with direct gaps over 1.2 eV, it missed the refractive index measured below the gap by 3% on average."}, "notes": ["Spin–orbit coupling, which is left out, splits a partly filled f shell, and may change the gap and this spectrum markedly.", "The onsets share the error of HSE06's gap. We have no test on such magnets, and in our tests on four magnetic dioxides of actinides HSE06 missed the measured gap by 0.3 eV on average.", "The remaining notes are on the crystal's structure and ground state.", "A partly filled 5f shell has several states in r²SCAN, and a calculation can end in one that is up to 0.1 eV per atom above the lowest, with another gap and another ranking of the magnetic orders.", "The ground state's moments on neptunium are the spins alone, without the orbital moments that spin–orbit coupling brings. The real moments on neptunium, and their order, may be quite different, or they may vanish.", "r²SCAN puts the filled 5f levels of neptunium too high and the empty ones too low, so the real gap may be much wider than r²SCAN's.", "With spin–orbit coupling a gap in r²SCAN+rVV10 is usually too narrow, so it needn't be nearer the real one than the gap without.", "r²SCAN+rVV10 can choose the wrong magnetic order, or give one to a crystal that really has none."], "caution": "Some of these results are doubtful; see the notes after them.", "structure": {"cell": {"a": 19.477, "b": 4.197, "c": 9.259, "beta": 103.68}, "sites": [["Cs", "2a", 0, 0, 0], ["Rb", "2c", 0, 0, 0.5], ["Rb", "4i", 0.3471, 0, 0.1623], ["Np", "4i", 0.3265, 0, 0.6584], ["S", "4i", 0.1802, 0, 0.1523], ["S", "4i", 0.181, 0, 0.5507], ["S", "4i", 0.4603, 0, 0.7172]], "relaxed_in": "r²SCAN+rVV10", "starting_structure": "a calculated one from the Alexandria database"}, "values": {"refractive_index_at_long_wavelengths": 2.13, "electronic_permittivity": 4.55, "refractive_index_at_589_nm": 2.29, "refractive_index_at_589_nm_by_polarisation": {"at 19° from c": 2.13, "at 10° from b": 2.29, "at 34° from a": 2.43}, "birefringence_at_long_wavelengths": 0.198, "birefringence_at_589_nm": 0.303, "abbe_number": null, "onset_of_direct_absorption_at_1_per_μm_eV": 2.3, "onset_above_band_gap_eV": 0.12, "onset_of_direct_absorption_at_10_per_μm_eV": 3.47, "direct_absorption_at_589_nm_per_μm": 0, "efficiency_of_an_ideal_solar_cell_0.5_μm_thick_by_direct_absorption_percent": 15.2}, "ground_state": {"method": "r²SCAN+rVV10", "program": "dft", "energy_above_hull_meV_per_atom": 44, "magnetic_order": "antiferromagnetic"}, "notes_on_the_results": {"notes": ["Every transition is moved up by 1.13 eV, which makes the least direct gap 2.22 eV, as in HSE06. The band gap in HSE06 is 2.18 eV, and without phonons nothing is absorbed between the two.", "The transition across r²SCAN+rVV10's least direct gap is forbidden or nearly so: its Kane energy 2|p|²/m is under 0.01 eV. The first transition at that point whose mean Kane energy is 1 eV or more lies 2.71 eV higher.", "Some polarisation reaches 1 per μm at 2.26 eV, and at 2.47 eV all of them do, a spread of 0.22 eV. The first polarisation lies at 48° from b and the last at 20° from c, 80° apart.", "Up to 9 eV, the mean ε₂, smoothed by 0.1 eV, has a peak of 4.4 at 5.6 eV.", "The mean index rises by 0.1346 from 656 to 486 nm, for an Abbe number of 9.6, which doesn't count, since the crystal absorbs at or near those wavelengths.", "Sunlight (AM1.5G) offers 11.1 mA/cm² above the band gap of 2.18 eV, of which a film 500 nm thick on a mirror, with no reflection at its front, absorbs 8.8. With only the radiative loss of a perfect absorber with that gap, a film's efficiency would be 15.2%. That is as uncertain as the absorption near the edge.", "The shift exceeds the gap that it corrects, so the strength of the absorption near the edge is uncertain. Where that absorption is strong, the index is uncertain too, even at long wavelengths. In a magnet one shift for all transitions is crude, and those within an ion's own shell, which colour many such crystals, are missing. With Np, spin–orbit coupling could lower the edge by anything from almost nothing to about 1.2 eV, and no value from this spectrum is corrected for that. If p, d or f levels of Np form a band edge, spin–orbit coupling mixes them, which can brighten a weak or forbidden transition, though not one that parity forbids, and can shrink the spread between polarisations. r²SCAN+rVV10 misplaces the f levels of Np, so the transitions from or to them are unreliable."]}, "run_times": {"this_property": ["HSE06 single point with band energies, 2 runs (24 atoms, 12 k-points, bands at 6 k-points, spin-polarised): 16 to 19 min each on 32 vCPUs (Intel Xeon).", "PBEsol+U single point, 2 runs (24 atoms, 6 k-points, spin-polarised): 32 s to 7.8 min each on 4 vCPUs (Intel Xeon).", "PBEsol+U search for the lowest filling of the orbitals (24 atoms, 6 k-points, spin-polarised, light settings): 9.2 min on 4 vCPUs (Intel Xeon).", "r²SCAN+rVV10 single point with independent-particle optics, with its SCF unconverged, 2 runs (24 atoms, 60 k-points, spin-polarised): 7.3 min (1 k-point for the optics, 86 empty bands) and 14 min (176 empty bands) on 16 vCPUs (Intel Xeon).", "r²SCAN+rVV10 single point with independent-particle optics, 2 runs (24 atoms, 60 k-points, spin-polarised): 13 min (1 k-point for the optics, 86 empty bands) and 44 min (176 empty bands, k·p interpolation between the k-points) on 32 vCPUs (Intel Xeon).", "Together these used 56 vCPU-hours."]}}